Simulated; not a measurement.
{"title": "Dissociative adsorption, on bare Al(111): TaCl₅ dissociates at its bond to Cl", "sort": "dissociative adsorption", "process": "Steps of this sort occur in chemical vapour and atomic layer deposition. These molecules and this surface are one of many combinations that were calculated for comparison, and need not be a working process.", "equation": "TaCl₅ → TaCl₄* + Cl*", "notation": "A star marks what is bound to the surface.", "surface": "bare Al(111)", "molecules": ["TaCl₅, tantalum pentachloride"], "series": [{"series": "on several surfaces: TaCl₅ dissociates at its bond to Cl", "what_changes": "the surface", "here": "bare Al(111)"}, {"series": "on bare Al(111): MCl₅ dissociates at its bond to Cl", "what_changes": "the central atom M", "here": "Ta"}, {"series": "on bare Al(111): TaL₅ dissociates at its bond to L", "what_changes": "the ligand L", "here": "Cl"}], "method": {"slab": "The slab was cut from the bulk crystal, with 4 atomic layers. The lowest 2 are held at the bulk's places. The cell has r²SCAN+rVV10's own lattice constants. For this record DFT relaxed all but the 32 held atoms of the slab's 64 (Al₆₄), in a periodic cell of 11.28 by 11.28 Å at 120° (1.10 nm²) that is 25 Å high.", "dft": "Plane-wave PAW DFT in our DFT code, with a cutoff of 510 eV (around which the plane waves fade out), a 3×3 mesh of k-points centred on Γ, Gaussian smearing of 0.2 eV and a dipole correction. Each gas is one molecule in a box, at the same cutoff. Structures were converged on r²SCAN+rVV10's own forces, to 0.03 eV/Å unless a doubt says otherwise, by our optimiser, in which a learned potential only chooses the next point. Each energy is then a single point with a search for lower electronic states, magnetic ones included. The values in rev-vdW-DF2 and RPBE are such single points on r²SCAN+rVV10's structures, and not those methods' own minima or saddles. RPBE has no dispersion term, so can put a state that dispersion binds, as it does a large adsorbed molecule, far too high.", "search": "Paths were searched with the potential PET-MAD (PET-MAD-S 1.6, learned from r²SCAN without spin), with D3(BJ) added. From 6 choices of reacting atoms it relaxed 213 poses with the bonds half made, tried to climb from 32 of them to saddles, and drove the bonds from 20 other starts, and found 39 paths, repeats included. The choices were of these sorts: over one Al atom; with the molecule's Ta brought to an Al atom bonded to nine Al, and its Cl to an Al atom bonded to nine Al; with only the ligand brought to an Al atom bonded to nine Al. A second learned potential made 173 further searches for saddles and relaxed 200 poses of the adsorbed gas. 8 of the lowest paths were then tried in DFT. The record gives one that runs downhill from the gas if there is one, and otherwise the lowest, preferring those without side reactions. Each saddle has a negative curvature in DFT, and was followed down on both sides. A lower path, or another reaction altogether, may exist. Any barrier between the gas and the path's start wasn't searched for in DFT.", "zero_point_terms": "They are harmonic, from the vibrations of 7 atoms at and around the reacting bonds, with all the others held. Each is for r²SCAN+rVV10's own states, and needn't suit a method whose value is between others.", "warnings": "The optimiser's points go through the program's interface for dynamics, which can warn of a trajectory's energy whenever the search jumps to an unrelated structure. A real change of electronic state at a given structure shows against its single point, and is then listed as a doubt."}, "known_errors": ["This sort of step missed our check against measurements. Against 10 barriers from the gas to the dissociation of H₂, CH₄ and NH₃ on elemental metals, derived from experiments, r²SCAN+rVV10 was off by 0.34 eV on average (55% of their mean size), and too low in 9. Of 24 differences over 0.3 eV between those cases, r²SCAN+rVV10 had the right sign in 24, and was off by 0.26 eV (35%) on average. Most of the references are for a rigid face, where ours relaxes. That of H₂ on Ru is on the way in from the gas, where ours is a later saddle. No precursor was checked.", "In 97 random steps of this kind, searched with one potential, a second search with twice the tries found a path more than 0.1 eV lower, or one with no barrier, in 16, where barriers averaged 0.9 eV. Three slower ones hadn't ended, and neither search can find a mechanism that wasn't among its routes.", "On our structures, mostly of non-metals, VASP's single points repeated 133 of r²SCAN+rVV10's barriers to 0.008 eV on average (1% of their mean size), and 159 reaction energies to 0.012 eV (1%). A finer k-mesh moved such values by under 0.01 eV on average (under 1%), and by 0.17 eV at most.", "Energies are electronic ones, extrapolated to no smearing, with no zero-point, thermal or entropy terms and no spin–orbit coupling. They hold for this slab and coverage, and the slab's size wasn't varied for this case."], "reacting_bonds": {"site_and_mechanism": "with only the ligand brought to an Al atom bonded to nine Al", "bonds_to_break": ["Ta65–Cl66"], "pairs_that_the_search_drew_together": ["Cl66–Al51"]}, "outcome": "One saddle was found on the path.", "values": [{"quantity": "barrier", "definition": "The energy of the saddle less that of the path's start.", "eV": {"r²SCAN+rVV10": 0.09, "rev-vdW-DF2": 0.12, "RPBE": 0.04}, "agreement": "The slab's 2 methods with dispersion span 0.03 eV.", "zero_point_term_to_add_eV": {"r²SCAN+rVV10": -0.01}}, {"quantity": "saddle's energy from the gas", "definition": "The energy of the saddle less that of the reactants apart. It's negative where the saddle lies below the gas's level.", "eV": {"r²SCAN+rVV10": -1.21, "rev-vdW-DF2": -1.27, "RPBE": 0.15}, "agreement": "The slab's 2 methods with dispersion agree on the sign, and span 0.06 eV, or 5% of r²SCAN+rVV10's value. RPBE, without dispersion, has the opposite sign to r²SCAN+rVV10.", "zero_point_term_to_add_eV": {"r²SCAN+rVV10": -0.01}}, {"quantity": "reverse barrier", "definition": "The energy of the saddle less that of the path's end.", "eV": {"r²SCAN+rVV10": 0.42, "rev-vdW-DF2": 0.42, "RPBE": 0.4}, "agreement": "The slab's 2 methods with dispersion span 0.00 eV, or 0% of r²SCAN+rVV10's value.", "zero_point_term_to_add_eV": {"r²SCAN+rVV10": 0.0}}, {"quantity": "largest rise", "definition": "Each method's own largest rise from one state to a later one, between the reactants and the products, among the states that it calculated. In r²SCAN+rVV10 it's from the path's start to the saddle.", "eV": {"r²SCAN+rVV10": 0.09, "rev-vdW-DF2": 0.12, "RPBE": 0.15}, "agreement": "The slab's 2 methods with dispersion span 0.03 eV.", "zero_point_term_to_add_eV": {"r²SCAN+rVV10": -0.01}}, {"quantity": "adsorption energy", "definition": "The energy of the path's start less that of the reactants apart. It's negative where the gas binds, before it reacts. Only places near the reacting sites were searched.", "eV": {"r²SCAN+rVV10": -1.3, "rev-vdW-DF2": -1.39, "RPBE": 0.11}, "agreement": "The slab's 2 methods with dispersion agree on the sign, and span 0.09 eV, or 7% of r²SCAN+rVV10's value. RPBE, without dispersion, has the opposite sign to r²SCAN+rVV10.", "zero_point_term_to_add_eV": {"r²SCAN+rVV10": 0.0}}, {"quantity": "reaction energy", "definition": "The energy of the path's end less that of the reactants apart. It's negative where the step releases energy. The product is the minimum in which this path ends, and may not be the lowest.", "eV": {"r²SCAN+rVV10": -1.63, "rev-vdW-DF2": -1.69, "RPBE": -0.25}, "agreement": "The slab's 2 methods with dispersion agree on the sign, and span 0.06 eV, or 4% of r²SCAN+rVV10's value. RPBE, without dispersion, has the same sign as r²SCAN+rVV10.", "zero_point_term_to_add_eV": {"r²SCAN+rVV10": -0.01}}, {"quantity": "reaction energy to the lowest product found", "definition": "The same equation's energy, to the lowest product of a separate search over sites and conformers, which a learned potential proposed and DFT relaxed. No path to that product was calculated. This case's series take this value. Its route or site, before it relaxed: over one Al atom. In it Ta65 is bonded to Cl66, Cl68, Cl70, Cl69, Al51, Al52, Al63 and Al56; Cl67 is bonded to Al61.", "eV": {"r²SCAN+rVV10": -1.85, "rev-vdW-DF2": -1.9, "RPBE": -0.5}, "agreement": "The slab's 2 methods with dispersion agree on the sign, and span 0.05 eV, or 3% of r²SCAN+rVV10's value. RPBE, without dispersion, has the same sign as r²SCAN+rVV10."}], "rate_constants": {"about": "log₁₀ of rates in s⁻¹ over one saddle at one site, by harmonic transition-state theory. Each takes its method's energies, and r²SCAN+rVV10's quantum vibrations of the atoms that the zero-point terms cover, with those under 50 cm⁻¹ raised to that. The spread is that of the methods with dispersion. It isn't the whole error, since tunnelling, other paths, anharmonic motion and the other atoms' entropy are left out. None is given where a barrier is too low for the theory, or from a molecule that the method binds by under 3kT. They haven't been checked against measurements, and aren't rates of growth or etching.", "tables": [{"of": "From the path's start over the saddle. The molecule can desorb instead, so this doesn't rank gases by how readily they react.", "rates": [{"celsius": 100, "log10_per_second": {"r²SCAN+rVV10": 11.7, "rev-vdW-DF2": 11.2, "RPBE": null}, "spread_in_decades": 0.5}, {"celsius": 200, "log10_per_second": {"r²SCAN+rVV10": 11.9, "rev-vdW-DF2": 11.6, "RPBE": null}, "spread_in_decades": 0.3}, {"celsius": 300, "log10_per_second": {"r²SCAN+rVV10": 12.1, "rev-vdW-DF2": 11.8, "RPBE": null}, "spread_in_decades": 0.3}, {"celsius": 400, "log10_per_second": {"r²SCAN+rVV10": 12.2, "rev-vdW-DF2": 11.9, "RPBE": null}, "spread_in_decades": 0.3}]}, {"of": "Backwards from the path's end over the saddle.", "rates": [{"celsius": 100, "log10_per_second": {"r²SCAN+rVV10": 6.4, "rev-vdW-DF2": 6.4, "RPBE": 6.7}, "spread_in_decades": 0.0}, {"celsius": 200, "log10_per_second": {"r²SCAN+rVV10": 7.6, "rev-vdW-DF2": 7.6, "RPBE": 7.8}, "spread_in_decades": 0.0}, {"celsius": 300, "log10_per_second": {"r²SCAN+rVV10": 8.4, "rev-vdW-DF2": 8.4, "RPBE": 8.6}, "spread_in_decades": 0.0}, {"celsius": 400, "log10_per_second": {"r²SCAN+rVV10": 8.9, "rev-vdW-DF2": 8.9, "RPBE": 9.1}, "spread_in_decades": 0.0}]}]}, "notes": ["In the potential, 1 of the 39 paths that were found reached the product with no saddle."], "states": {"about": "All of these are r²SCAN+rVV10's, unless a key names another method. An atom's number is its place in the cell, and a bonded neighbour is any atom within about 1.3 times the sum of the covalent radii, which at a saddle can be a mere contact. Energies count from the surface before the step, with any arriving gas far away. An imaginary wavenumber is from DFT's curvature along a direction that the optimiser's model gave, so its size is a lower limit. Bader's charges are left out where their basins were doubtful, and on a slab with covalent bonds between like atoms, where their signs can mislead. Löwdin's are on another scale, and are too positive by the electrons that their orbitals miss, as their mean shows. Where a molecule has no bound empty level, its LUMO is a state of its box. The dipole is the whole cell's, and is positive where its positive end is on top.", "in_order": [{"state": "the surface before the step", "is": "a minimum", "bonded_neighbours_Å": {"Al51": "9 Al at 2.82 to 2.83"}, "loewdin_charges_e": {"Al51": 0.05, "mean of all atoms": 0.05}, "work_function_eV": 4.14, "dipole_e_Å": 0.0}, {"state": "the arriving gas", "is": "a molecule of TaCl₅", "lengths_Å": {"Ta65–Cl66": 2.27}, "bonded_neighbours_Å": {"Ta65": "Cl66 2.27, Cl68 2.27, Cl67 2.27, Cl70 2.32, Cl69 2.32", "Cl66": "Ta65 2.27"}, "bader_charges_e": {"Ta65": 2.56, "Cl66": -0.5}, "loewdin_charges_e": {"Ta65": 1.26, "Cl66": -0.17, "mean of all atoms": 0.04}, "homo_lumo_gap_eV": {"r²SCAN+rVV10": 3.79}}, {"state": "the path's start", "is": "a minimum", "energy_eV": -1.3, "lengths_Å": {"Ta65–Cl66": 2.58, "Cl66–Al51": 2.52}, "bonded_neighbours_Å": {"Al51": "Cl66 2.52, 9 Al at 2.79 to 3.02", "Ta65": "Cl68 2.37, Cl67 2.44, Cl70 2.48, Cl69 2.49, Cl66 2.58, Al55 2.67, Al59 2.85, Al60 3.11, Al54 3.17", "Cl66": "Al51 2.52, Ta65 2.58"}, "bader_charges_e": {"Al51": 0.44, "Ta65": 1.37, "Cl66": -0.75, "sum over the atoms from the gas": -2.18}, "loewdin_charges_e": {"Al51": 0.19, "Ta65": 0.9, "Cl66": -0.21, "mean of all atoms": 0.05}, "work_function_eV": 5.3, "dipole_e_Å": -0.75, "other_bonds_since_the_reactants": "Al54–Ta65, Al54–Cl69, Al55–Ta65, Al59–Ta65, Al59–Cl67, Al60–Ta65 and Al60–Cl70 formed"}, {"state": "the saddle", "is": "a saddle", "energy_eV": -1.21, "lengths_Å": {"Ta65–Cl66": 3.25, "Cl66–Al51": 2.27}, "imaginary_wavenumber_per_cm": 61, "bonded_neighbours_Å": {"Al51": "Cl66 2.27, 9 Al at 2.80 to 3.05", "Ta65": "Cl67 2.35, Cl68 2.35, Cl70 2.47, Cl69 2.47, Al55 2.71, Al59 2.85, Al60 3.11, Al54 3.15", "Cl66": "Al51 2.27"}, "loewdin_charges_e": {"Al51": 0.24, "Ta65": 0.94, "Cl66": -0.28, "mean of all atoms": 0.05}, "work_function_eV": 5.17, "dipole_e_Å": -0.68, "other_bonds_since_the_reactants": "Al54–Ta65, Al54–Cl69, Al55–Ta65, Al59–Ta65, Al60–Ta65 and Al60–Cl70 formed"}, {"state": "the path's end", "is": "a minimum", "energy_eV": -1.63, "lengths_Å": {"Ta65–Cl66": 5.06, "Cl66–Al51": 2.22}, "bonded_neighbours_Å": {"Al51": "Cl66 2.22, 9 Al at 2.80 to 3.04", "Ta65": "Cl68 2.30, Cl67 2.35, Cl70 2.49, Cl69 2.50, Al55 2.73, Al59 2.75, Al60 3.02, Al54 3.09", "Cl66": "Al51 2.22"}, "loewdin_charges_e": {"Al51": 0.26, "Ta65": 0.89, "Cl66": -0.28, "mean of all atoms": 0.05}, "work_function_eV": 4.91, "dipole_e_Å": -0.53, "other_bonds_since_the_reactants": "Al54–Ta65, Al54–Cl69, Al55–Ta65, Al59–Ta65, Al60–Ta65 and Al60–Cl70 formed"}]}, "structures": {"about": "Positions in Å of the reacting groups and the atoms that hold them, with the vacuum along +z. The slab is periodic in its plane, so two bonded atoms may be printed a cell apart. The minima and saddles are r²SCAN+rVV10's.", "the path's start": "Al51 2.89 1.63 13.11; Al54 7.02 -0.75 13.17; Al55 5.65 1.62 12.70; Al59 8.57 1.63 13.13; Al60 7.04 3.99 13.16; Ta65 6.61 1.66 15.19; Cl66 4.04 1.66 15.35; Cl67 9.02 1.63 15.59; Cl68 6.36 1.65 17.55; Cl69 6.66 -0.80 15.48; Cl70 6.69 4.12 15.49", "the saddle": "Al51 2.83 1.63 13.16; Al54 7.04 -0.75 13.17; Al55 5.63 1.63 12.80; Al59 8.53 1.63 12.91; Al60 7.04 3.99 13.17; Ta65 6.86 1.65 15.21; Cl66 3.61 1.64 15.29; Cl67 9.15 1.62 15.71; Cl68 6.20 1.64 17.46; Cl69 6.71 -0.80 15.49; Cl70 6.75 4.10 15.51", "the path's end": "Al51 2.78 1.62 13.15; Al54 7.07 -0.73 13.21; Al55 5.57 1.63 12.90; Al59 8.53 1.63 12.79; Al60 7.06 3.98 13.19; Ta65 7.12 1.68 15.15; Cl66 2.06 1.57 15.24; Cl67 9.37 1.66 15.83; Cl68 5.20 1.70 16.43; Cl69 7.15 -0.78 15.56; Cl70 7.18 4.14 15.54"}, "run_times": ["search for the step's paths with the learned potential PET-MAD and D3(BJ) (70 atoms): 2,079 s on 16 vCPUs (Intel Xeon).", "first guesses at the step's saddles with the learned potential PET-MAD and D3(BJ) (70 atoms): 407 s on 16 vCPUs (Intel Xeon).", "searches for saddles and their ends with a learned potential, and not DFT, 3 runs (70 atoms): 15 to 63 s each on one shared H100.", "turning groups about their bonds, with no energies: 2 s on 4 vCPUs (Intel Xeon).", "relaxations with a learned potential, and not DFT, 2 runs (70 atoms): 8 to 44 s each on one shared H100.", "checks of the proposed structures with the learned potential PET-MAD and D3(BJ), 2 runs (70 atoms): 17 to 168 s each on 8 vCPUs (AMD EPYC, Intel Xeon).", "r²SCAN+rVV10 relaxation in our DFT code, with the learned potential PET-MAD choosing the steps, 9 runs (64 to 70 atoms): 28 to 263 s each on 16 vCPUs (AMD EPYC, Intel Xeon).", "r²SCAN+rVV10 single point in our DFT code, with a search for lower electronic states, 12 runs (64 to 70 atoms): 92 to 621 s each on 16 vCPUs (AMD EPYC, AMD EPYC 9755, Intel Xeon, Intel Xeon Platinum 8488C).", "r²SCAN+rVV10 relaxation of a molecule in our DFT code, with the learned potential PET-MAD choosing the steps (6 atoms): 18 s on 8 vCPUs (AMD EPYC).", "r²SCAN+rVV10 single point of a molecule in our DFT code, with a search for lower electronic states (6 atoms): 31 s on 8 vCPUs (AMD EPYC).", "r²SCAN+rVV10 search for saddles and their ends in our DFT code, with the learned potential PET-MAD choosing the steps (70 atoms): 2,559 s on 16 vCPUs (Intel Xeon).", "search for the lowest product with the learned potential PET-MAD and D3(BJ) (70 atoms): 360 s on 16 vCPUs (AMD EPYC).", "rev-vdW-DF2 single point in our DFT code, with a search for lower electronic states, 2 runs (64 to 70 atoms): 70 to 203 s each on 16 vCPUs (AMD EPYC, Intel Xeon).", "RPBE single point in our DFT code, with a search for lower electronic states, 2 runs (64 to 70 atoms): 71 to 172 s each on 16 vCPUs (AMD EPYC, Intel Xeon).", "rev-vdW-DF2 single point of a molecule in our DFT code, with a search for lower electronic states (6 atoms): 35 s on 8 vCPUs (AMD EPYC 9755).", "RPBE single point of a molecule in our DFT code, with a search for lower electronic states (6 atoms): 20 s on 8 vCPUs (AMD EPYC 9755).", "rev-vdW-DF2 single points on 3 structures in our DFT code, with a search for lower electronic states (70 atoms): 430 s on 16 vCPUs (Intel Xeon).", "RPBE single points on 3 structures in our DFT code, with a search for lower electronic states (70 atoms): 215 s on 16 vCPUs (AMD EPYC).", "r²SCAN+rVV10 force constants by finite differences in our DFT code, 4 runs (64 to 70 atoms): 44 to 1,185 s each on 16 vCPUs (AMD EPYC, Intel Xeon).", "r²SCAN+rVV10 force constants by finite differences in our DFT code (6 atoms): 255 s on 8 vCPUs (AMD EPYC 9755)."]}